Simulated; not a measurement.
{"material": "amorphous SiO₂/largely crystalline HfO₂ with an oxide layer of 75% Sc and 25% Al", "family": "dipole layers between amorphous silica and largely crystalline hafnia", "design": {"dopant": "Sc", "codopant": "Al", "share": 25}, "added_cations_1e14_per_cm2": {"Al": 1.81, "Sc": 5.44}, "method": "Learned potentials made this structure. NEP89 quenched the two films, and PET-MAD relaxed them, and then, with every mass set to 25 u, melted the middle of the stack at 5000 K, held it at 3200 K for 4.5 ps, cooled it to 1400 K in 9 ps and then to 100 K, and relaxed it. r²SCAN at 500 eV (PAW, Γ point, dipole correction) then relaxed it for up to 12 steps, towards 0.12 eV/Å. Atoms tagged 0 stayed where the potentials put them, and those tagged 2 moved as one body. The undoped stacks' and crystalline oxides' values were calculated beforehand in the DFT code, with the same PAW files. A threshold shift is the vacuum step of a blank, which is the same stack with a layer of HfO₂, less this stack's.", "check_against_measurements": "This method missed its check: for six elements, differences between mean shifts were 0.32 V off, where 0.25 was allowed and predicting no change gives 0.44. That supports a large change's direction, and not its size. The other quantities are unchecked. Measured with Al alone, in other stacks: +40 mV for each 10¹⁴/cm² (Suarez-Segovia et al., IEEE Electron Device Letters), and +0.12 V for 0.56 nm of its oxide (Zheng et al., IEEE Transactions on Electron Devices, 2022). Measured with Sc alone, in other stacks: −0.05 V for a whole film of its oxide, with fixed charge taken out (Adachi et al., ECS Transactions 11(4), 157, 2007).", "limits": "There is no silicon channel, gate metal or fixed charge, and the layer was put at the interface by hand. The potentials have no explicit long-range electrostatics. PET-MAD's energies favour large dipoles more than r²SCAN's do, so it probably exaggerates differences between layers. The slab's free faces can set its gap. The melt's height is fixed by an assumed volume for each oxide, which the added thickness mostly repeats.", "note": "This is one small glass. Its step scatters from glass to glass by 0.6 to 1.2 V, depending on the layer, so only the mean of many is a prediction. A state's shares are as the DFT code divides it among the atoms, and another division would give other shares.", "zero_of_the_shifts": "The blank only adds HfO₂ to HfO₂, which should shift nothing, yet its vacuum step lies 0.26 ± 0.05 V from that of the stack with no layer, for an unknown cause. So the zero of these shifts is unsure by about that much, and those from the blank were mostly more negative than the measured ones. This layer's mean shift is negative from the blank and positive from the stack with no layer, so the calculation doesn't show which way it moves a threshold.", "threshold_shift_of_all_cells_V": {"mean": -0.063, "standard_error": 0.067, "cells": 127, "mean_from_the_stack_with_no_layer": 0.198}, "r2SCAN": {"vacuum_step_hafnia_less_silica_eV": -1.532, "slab_gap_eV": 4.466, "highest_filled_state_shares": {"Si": 0.02, "O": 0.94, "Hf": 0.01, "Sc": 0.01, "Al": 0.01}, "lowest_empty_state_shares": {"Si": 0.0, "O": 0.3, "Hf": 0.27, "Sc": 0.42, "Al": 0.0}, "threshold_shift_V": -0.333, "largest_force_left_eV_per_angstrom": 0.049, "dopants": {"Al": {"effective_coordination_number": 4.23, "oxygen_bond_angstrom": 1.785, "share_of_its_oxygens_on_Si": 0.5, "share_of_its_oxygens_on_Hf": 0.25}, "Sc": {"effective_coordination_number": 4.92, "oxygen_bond_angstrom": 2.082, "share_of_its_oxygens_on_Si": 0.26, "share_of_its_oxygens_on_Hf": 0.74}}, "Si_O_Si_bridges": 42, "oxygens_on_one_Si": 12, "O_O_bonds": 0}, "structure_from_the_learned_potentials": {"cell_angstrom": [10.5, 10.5, 29.0], "elements": "Si O O O O Si O Si O O O O O O O O Si O O O O Si Si O Si Si Si Si O O O O O O O O O Si O O O Si Si O O O Si O Si Si Si Si O O Si O O O O O O O Si Si O O Si Si O Si O O O O O O O Hf O O O O O O Hf Hf Hf Hf Hf Hf Hf O O Hf Hf Hf Hf Hf Hf Hf Hf Hf Hf O O O O O Hf O O O Hf O O Hf O O O O O O O O O O O O O Hf O O Hf O O O O O Hf O O O O O O O Sc O Sc O O Sc O O Sc Al Al O O Sc Sc O O O", "tags": "00000110011001011111111110001000100000011011111001110100100101001111111022111212111212111222212111111221221221112122111222122212221122221112211211111111111111111111", "positions_angstrom": [[9.438, 1.567, 7.53], [3.667, 6.087, 7.689], [10.252, 8.343, 5.909], [7.912, 2.169, 7.683], [0.241, 3.894, 8.811], [10.403, 7.711, 12.396], [2.574, 8.405, 15.974], [0.986, 3.529, 7.438], [6.335, 0.138, 7.444], [6.227, 3.311, 11.526], [5.118, 0.768, 11.665], [3.45, 8.221, 9.213], [4.907, 9.695, 5.552], [1.461, 2.388, 10.449], [9.073, 8.654, 8.409], [2.447, 4.336, 12.09], [1.007, 5.062, 12.53], [8.166, 1.739, 11.844], [0.085, 4.898, 11.206], [7.037, 9.973, 12.759], [4.542, 9.111, 13.339], [6.167, 7.271, 10.889], [7.791, 0.842, 13.181], [9.019, 7.133, 12.964], [9.814, 4.763, 9.796], [6.342, 1.71, 7.8], [2.511, 9.424, 8.622], [1.383, 8.343, 6.113], [0.429, 9.005, 13.193], [2.467, 2.821, 7.56], [5.47, 8.047, 7.493], [5.261, 2.635, 6.983], [6.905, 1.676, 14.204], [9.355, 0.16, 6.749], [1.267, 4.969, 6.764], [10.402, 2.577, 6.674], [9.43, 6.233, 9.149], [3.481, 10.419, 5.964], [10.253, 1.352, 8.924], [1.782, 10.323, 9.731], [5.358, 6.499, 9.688], [2.72, 5.62, 6.443], [3.084, 9.891, 16.502], [6.198, 4.533, 14.172], [5.954, 1.816, 9.364], [5.516, 8.74, 11.004], [2.57, 2.764, 11.534], [7.583, 8.795, 6.164], [6.082, 9.27, 6.629], [5.342, 2.107, 10.804], [5.495, 9.775, 12.25], [9.093, 7.693, 9.706], [2.229, 6.995, 5.679], [0.126, 0.543, 11.621], [9.071, 9.065, 6.82], [2.196, 9.582, 5.394], [4.107, 3.023, 14.099], [1.453, 8.596, 7.719], [3.56, 4.339, 5.776], [7.667, 7.563, 10.414], [3.37, 10.364, 7.605], [10.198, 8.119, 10.815], [4.518, 7.212, 8.502], [3.714, 2.834, 6.463], [9.2, 0.41, 13.851], [8.477, 3.867, 10.132], [0.152, 0.084, 13.183], [7.887, 3.306, 11.538], [3.959, 2.922, 10.724], [0.724, 0.981, 10.177], [1.089, 0.692, 14.378], [3.457, 1.497, 5.533], [0.31, 10.0, 21.579], [3.814, 2.226, 21.788], [6.08, 6.358, 12.25], [8.881, 5.512, 15.351], [5.543, 3.721, 19.943], [7.313, 0.754, 23.168], [3.621, 0.37, 15.366], [7.308, 10.0, 21.581], [4.172, 1.406, 18.744], [7.34, 3.79, 17.983], [2.085, 3.677, 20.009], [5.56, 7.161, 23.599], [7.243, 5.097, 19.495], [3.812, 0.753, 23.167], [7.802, 5.754, 13.752], [7.33, 10.028, 19.436], [1.781, 6.987, 17.455], [2.061, 8.592, 22.064], [9.061, 3.345, 22.084], [9.059, 4.719, 23.553], [2.062, 1.904, 23.603], [9.011, 7.43, 18.28], [5.561, 8.591, 22.064], [0.498, 9.978, 19.276], [10.469, 4.482, 15.859], [5.619, 2.672, 18.184], [5.623, 7.616, 17.798], [3.738, 5.244, 19.483], [3.627, 10.158, 19.514], [7.31, 6.011, 23.178], [3.81, 6.011, 23.178], [5.543, 9.143, 19.844], [9.06, 7.16, 23.599], [5.559, 9.965, 23.531], [7.324, 6.398, 17.866], [2.059, 4.719, 23.552], [5.562, 3.343, 22.084], [5.531, 6.263, 19.593], [9.107, 8.989, 19.866], [0.45, 3.37, 18.011], [0.31, 6.01, 23.177], [7.428, 8.859, 17.871], [3.809, 4.751, 21.599], [0.312, 0.754, 23.167], [5.278, 2.992, 16.298], [7.12, 1.294, 18.642], [5.559, 7.511, 15.868], [0.31, 4.752, 21.597], [5.56, 4.719, 23.552], [7.311, 4.753, 21.598], [3.765, 6.666, 17.874], [0.311, 2.229, 21.788], [9.064, 9.964, 23.532], [2.06, 7.16, 23.597], [4.205, 9.423, 17.642], [3.811, 7.474, 21.782], [0.31, 7.474, 21.78], [9.061, 8.59, 22.064], [1.839, 6.105, 19.335], [9.068, 3.535, 19.941], [2.063, 3.343, 22.084], [9.062, 1.903, 23.606], [7.31, 7.474, 21.781], [7.313, 2.229, 21.789], [1.898, 0.871, 19.783], [10.32, 5.908, 17.614], [0.254, 4.791, 19.465], [5.564, 1.903, 23.606], [2.062, 9.966, 23.532], [2.144, 8.802, 19.852], [0.298, 8.422, 17.876], [3.806, 9.999, 21.579], [0.546, 4.391, 13.909], [9.514, 2.678, 16.104], [8.906, 2.498, 18.136], [3.711, 3.928, 17.962], [4.661, 4.807, 12.885], [3.756, 5.77, 14.276], [1.156, 6.674, 12.636], [3.446, 4.212, 15.806], [2.547, 1.668, 12.665], [2.034, 2.626, 15.855], [2.295, 2.382, 18.47], [5.822, 2.886, 14.676], [2.785, 1.63, 14.409], [1.829, 5.446, 16.195], [9.053, 6.168, 19.818], [4.082, 7.72, 14.636], [0.383, 1.258, 16.189], [8.412, 4.261, 12.698], [1.879, 0.149, 17.35], [9.874, 0.7, 18.104]]}, "structure_after_r2SCAN": {"cell_angstrom": [10.5, 10.5, 29.0], "elements": "Si O O O O Si O Si O O O O O O O O Si O O O O Si Si O Si Si Si Si O O O O O O O O O Si O O O Si Si O O O Si O Si Si Si Si O O Si O O O O O O O Si Si O O Si Si O Si O O O O O O O Hf O O O O O O Hf Hf Hf Hf Hf Hf Hf O O Hf Hf Hf Hf Hf Hf Hf Hf Hf Hf O O O O O Hf O O O Hf O O Hf O O O O O O O O O O O O O Hf O O Hf O O O O O Hf O O O O O O O Sc O Sc O O Sc O O Sc Al Al O O Sc Sc O O O", "tags": "00000110011001011111111110001000100000011011111001110100100101001111111022111212111212111222212111111221221221112122111222122212221122221112211211111111111111111111", "positions_angstrom": [[9.438, 1.567, 7.53], [3.667, 6.087, 7.689], [10.252, 8.343, 5.909], [7.912, 2.169, 7.683], [0.241, 3.894, 8.811], [10.498, 7.923, 12.32], [2.63, 8.947, 15.856], [0.986, 3.529, 7.438], [6.335, 0.138, 7.444], [6.255, 3.482, 11.489], [5.138, 0.972, 11.656], [3.45, 8.221, 9.213], [4.907, 9.695, 5.552], [1.568, 2.45, 10.305], [9.073, 8.654, 8.409], [2.513, 4.556, 11.926], [1.104, 5.294, 12.428], [8.141, 1.857, 11.88], [0.128, 5.0, 11.176], [6.989, 10.139, 12.843], [4.432, 9.339, 13.183], [6.21, 7.449, 10.857], [7.773, 1.001, 13.236], [9.138, 7.303, 12.89], [9.841, 4.787, 9.788], [6.342, 1.71, 7.8], [2.511, 9.424, 8.622], [1.383, 8.343, 6.113], [0.481, 9.224, 13.154], [2.467, 2.821, 7.56], [5.47, 8.047, 7.493], [5.261, 2.635, 6.983], [6.907, 1.885, 14.242], [9.355, 0.16, 6.749], [1.267, 4.969, 6.764], [10.402, 2.577, 6.674], [9.43, 6.233, 9.149], [3.481, 10.419, 5.964], [10.253, 1.352, 8.924], [1.795, 10.339, 9.735], [5.38, 6.591, 9.726], [2.72, 5.62, 6.443], [3.187, 10.416, 16.372], [6.249, 4.757, 14.071], [6.0, 1.865, 9.362], [5.618, 8.948, 10.933], [2.619, 2.972, 11.386], [7.583, 8.795, 6.164], [6.082, 9.27, 6.629], [5.378, 2.279, 10.759], [5.499, 9.97, 12.192], [9.144, 7.714, 9.693], [2.229, 6.995, 5.679], [0.15, 0.753, 11.612], [9.071, 9.065, 6.82], [2.196, 9.582, 5.394], [4.13, 3.356, 13.976], [1.453, 8.596, 7.719], [3.56, 4.339, 5.776], [7.727, 7.631, 10.416], [3.37, 10.364, 7.605], [10.264, 8.252, 10.732], [4.518, 7.212, 8.502], [3.714, 2.834, 6.463], [9.21, 0.572, 13.86], [8.517, 3.896, 10.134], [0.176, 0.307, 13.176], [7.913, 3.424, 11.556], [4.017, 3.108, 10.59], [0.779, 1.052, 10.145], [1.107, 1.015, 14.323], [3.457, 1.497, 5.533], [0.352, 10.785, 21.445], [3.856, 3.011, 21.653], [6.133, 6.601, 12.248], [8.916, 5.842, 15.27], [5.589, 4.443, 19.814], [7.355, 1.539, 23.034], [3.722, 0.85, 15.209], [7.351, 10.784, 21.447], [4.227, 2.079, 18.69], [7.378, 4.435, 17.828], [2.131, 4.398, 19.87], [5.603, 7.946, 23.465], [7.314, 5.771, 19.329], [3.854, 1.537, 23.032], [7.858, 5.963, 13.657], [7.352, 10.69, 19.3], [1.797, 7.591, 17.298], [2.103, 9.376, 21.93], [9.104, 4.129, 21.949], [9.102, 5.503, 23.418], [2.105, 2.689, 23.469], [9.056, 8.116, 18.129], [5.604, 9.376, 21.929], [0.55, 10.628, 19.178], [10.578, 4.97, 15.792], [5.669, 3.323, 18.093], [5.681, 8.214, 17.612], [3.79, 5.937, 19.325], [3.678, 10.81, 19.355], [7.353, 6.795, 23.044], [3.853, 6.796, 23.043], [5.574, 9.862, 19.76], [9.103, 7.944, 23.464], [5.602, 10.75, 23.396], [7.415, 7.033, 17.687], [2.101, 5.503, 23.418], [5.604, 4.127, 21.95], [5.603, 6.951, 19.402], [9.14, 9.697, 19.736], [0.488, 4.063, 17.879], [0.353, 6.795, 23.042], [7.436, 9.506, 17.747], [3.851, 5.535, 21.464], [0.354, 1.539, 23.032], [5.257, 3.404, 16.201], [7.184, 1.96, 18.53], [5.556, 7.952, 15.71], [0.352, 5.537, 21.463], [5.603, 5.504, 23.418], [7.354, 5.537, 21.463], [3.783, 7.337, 17.764], [0.354, 3.014, 21.654], [9.106, 10.748, 23.397], [2.102, 7.945, 23.463], [4.333, 10.018, 17.502], [3.854, 8.259, 21.648], [0.352, 8.258, 21.646], [9.104, 9.374, 21.93], [1.868, 6.798, 19.196], [9.097, 4.265, 19.792], [2.105, 4.128, 21.949], [9.104, 2.688, 23.471], [7.353, 8.258, 21.646], [7.355, 3.013, 21.655], [1.926, 1.558, 19.64], [10.359, 6.565, 17.451], [0.287, 5.507, 19.326], [5.606, 2.688, 23.472], [2.104, 10.75, 23.398], [2.188, 9.49, 19.756], [0.35, 9.074, 17.753], [3.849, 10.784, 21.444], [0.685, 4.724, 13.859], [9.608, 3.162, 16.007], [8.955, 3.138, 17.998], [3.784, 4.582, 17.82], [4.726, 5.054, 12.769], [3.814, 6.062, 14.142], [1.276, 6.907, 12.474], [3.486, 4.649, 15.665], [2.571, 1.949, 12.576], [2.06, 3.078, 15.759], [2.34, 3.058, 18.381], [5.814, 3.138, 14.604], [2.796, 2.04, 14.297], [1.922, 5.993, 16.09], [9.109, 6.889, 19.677], [4.023, 8.023, 14.534], [0.436, 1.72, 16.111], [8.47, 4.41, 12.676], [2.019, 0.675, 17.265], [9.964, 1.35, 17.995]]}, "run_times": ["melt and quench of 2 cells with the learned potential PET-MAD, 64 runs (164 atoms): 2,057 to 5,938 s each on 4 vCPUs (AMD EPYC, Intel Xeon).", "r²SCAN relaxation, 128 runs (164 atoms): 103 to 852 s each on 16 vCPUs (AMD EPYC, Intel Xeon).", "HSE06 single point, 4 runs (164 atoms): 403 to 654 s each on 16 vCPUs (AMD EPYC)."]}